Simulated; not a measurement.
{"formula": "IrPtAl2", "space_group": "P4/mmm", "property": "Mössbauer parameters", "of": {"nucleus": "193Ir"}, "method": {"name": "r²SCAN", "program": "dft", "known_error": "These runs use the DFT code's usual PAW data, as the ground state did."}, "notes": ["The hyperfine field rests on the calculated magnetic order, leaves out its orbital and dipolar parts, which can be as large, and isn't given as a value. It has hardly been tested at this nucleus, and may be several times off.", "Spin–orbit coupling is left out, which can move the gradients at and beside Pt and Ir. In our tests it moved some heavy elements' by next to nothing, and Bi's in Bi₂Se₃ by over half.", "The gradients are those of the magnetic state, whose order, uneven filling of the orbitals or slight distortion can give a site a gradient or an asymmetry that the structure's symmetry forbids."], "caution": "The crystal's structure or ground state is in some doubt; see the notes after the results.", "structure": {"cell": {"a": 3.107, "c": 5.771}, "sites": [["Pt", "1a", 0, 0, 0], ["Ir", "1b", 0, 0, 0.5], ["Al", "2h", 0.5, 0.5, 0.2531]], "relaxed_in": "r²SCAN", "starting_structure": "a guess, made by putting other elements into a structure that a learned potential had relaxed, and scaling its cell"}, "values": {"sites": {"Ir": {"isomer_shift_mm_per_s": -0.57, "quadrupole_splitting_mm_per_s": -1.06, "Vzz_1e21_V_per_m2": -6.89, "asymmetry": 0, "Vzz_axis": "along c (towards a neighbouring Pt)", "contact_hyperfine_field_T": null}}}, "ground_state": {"method": "r²SCAN", "program": "dft", "energy_above_hull_meV_per_atom": 89, "magnetic_order": "antiferromagnetic", "kind_of_order_is_decided_in_this_method": false}, "notes_on_the_results": {"notes": ["The parameters are for atoms at rest. Velocities are for the γ ray of 73 keV. The splitting has the sign of eQVzz, for the ground level's tabulated quadrupole moment Q of +751 mb (Stone, IAEA, INDC(NDS)-0833, 2021).", "At Ir the calculation gives a contact hyperfine field of size 35.7 T.", "By Löwdin's projections in the DFT code, Ir's d orbitals hold 8.22 electrons, and dxy + dx²−y² − (dxz + dyz)/2 − dz² is +0.04, with z along the axis of Vzz. These counts move charge from anions to cations, so they compare only between sites with like neighbours, and to about 0.03 electron. A positive imbalance makes Vzz more positive, but uneven p orbitals, which aren't counted, often outweigh it.", "The isomer shift is against Ir metal, from the density at the nucleus by a straight line that is fitted to the measured shifts of 7 sites. So few sites make the known error itself unsure, and five of them are complex ions, which we calculated in salts of our own choice.", "The remaining notes are on the crystal's structure and ground state.", "The magnetic order is undecided, since the lowest states are too close to rank with confidence. DFT often gives a metal weak moments that the real one lacks, so this one's may not be real."]}, "run_times": {"this_property": ["r²SCAN single point with electric field gradients (8 atoms, 3,380 k-points, spin-polarised): 1.8 min on 4 vCPUs (Intel Xeon).", "r²SCAN single point with electric field gradients on a coarser k-mesh as a check (8 atoms, 1,600 k-points, spin-polarised): 1.9 min on 4 vCPUs (Intel Xeon).", "r²SCAN single point (8 atoms, 1,800 k-points, spin-polarised): 16 s on 16 vCPUs (AMD EPYC).", "Together these used 19 vCPU-minutes."]}}